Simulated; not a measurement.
{"formula": "MgPd2F8", "space_group": "C2/m", "property": "electronic permittivity and Born charges", "method": {"name": "HSE06 perturbation theory, with the ions held, on the structure from r²SCAN, in its magnetic order and averaged over that order's domains", "program": "dft", "known_error": "In our tests of HSE06 on 15 magnetic insulators, beside four in which it gave no value or didn't finish, the electronic permittivity was typically 6% from the measured one, and no crystal's mean error was much over 10%, except in two compounds of Eu, whose values were 20 and 51% too high, but no tested crystal had a moment on a 4d or 5d metal."}, "notes": ["The indices and the reflectance, at normal incidence, hold well below the gap and above the vibrations, and the polarisability is by Clausius and Mossotti's relation. A single permittivity is a mean over directions, and the single index and the reflectance follow from the mean electronic permittivity. The principal indices are listed lowest first, and the birefringence is their spread.", "Tensors have x along a and y in the plane of a and b, and a Born tensor is that of the atom at its site's listed position, with a row for each direction of the field. An element's sites are numbered in the structure's order.", "The structure's stability wasn't tested in HSE06.", "The remaining notes are on the crystal's structure and ground state.", "r²SCAN can choose the wrong magnetic order, or give one to a crystal that really has none."], "caution": "Some of these results are doubtful; see the notes after them.", "structure": {"cell": {"a": 9.028, "b": 6.631, "c": 4.541, "beta": 94.04}, "sites": [["Mg", "2a", 0, 0, 0], ["Pd", "4i", 0.3753, 0, 0.7499], ["F", "4i", 0.1622, 0, 0.7381], ["F", "4i", 0.404, 0, 0.2487], ["F", "8j", 0.1187, 0.2086, 0.2379]], "relaxed_in": "r²SCAN", "starting_structure": "a calculated one from the Alexandria database"}, "values": {"electronic_permittivity": 3.18, "refractive_index": 1.78, "principal_refractive_indices": [1.681, 1.696, 1.96], "birefringence": 0.279, "reflectance_below_the_gap": 0.079, "electronic_polarisability_Å3_per_formula_unit": 13.6, "electronic_permittivity_tensor": [[2.84, 0, -0.13], [0, 2.88, 0], [-0.13, 0, 3.83]], "born_charges_e": [{"site": "Mg", "mean": 2.55, "tensor": [[2.7, 0, -0.49], [0, 3.01, 0], [0.06, 0, 1.93]]}, {"site": "Pd", "mean": 2.92, "tensor": [[2.92, 0, -0.12], [0, 2.91, 0], [-0.11, 0, 2.92]]}, {"site": "F1", "mean": -0.99, "tensor": [[-1.87, 0, 0.31], [0, -0.54, 0], [0.08, 0, -0.57]]}, {"site": "F2", "mean": -1.21, "tensor": [[-1.25, 0, 0.13], [0, -0.24, 0], [0.14, 0, -2.15]]}, {"site": "F3", "mean": -0.99, "tensor": [[-0.57, -0.01, -0.04], [-0.19, -1.81, -0.26], [-0.07, -0.11, -0.59]]}]}, "ground_state": {"method": "r²SCAN", "program": "dft", "energy_above_hull_meV_per_atom": 79, "magnetic_order": "antiferromagnetic", "kind_of_order_is_decided_in_this_method": false}, "notes_on_the_results": {"notes": ["Where the gap without exact exchange is narrow or closed, as it is here, HSE06's electronic permittivity can be far off.", "The remaining notes are on the crystal's structure and ground state.", "The magnetic order is undecided, since a start with parallel spins from this structure ends lower.", "Relaxed from the crystal's structure, a start with parallel spins ends as low or lower, so the magnetic order is in doubt.", "Without a U, the gap in r²SCAN of a compound with moments on an open d shell can be several times too narrow."]}, "run_times": {"this_property": ["HSE06 single point (22 atoms, 36 k-points, spin-polarised): 59 s on 16 vCPUs (Intel Xeon).", "HSE06 DFPT permittivity and Born charges with their ground state (22 atoms, 36 k-points, further k-points of its own for the field's response, spin-polarised): 20 min on 32 vCPUs (Intel Xeon).", "Together these used 11 vCPU-hours."]}}